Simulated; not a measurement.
{"material": "amorphous SiO₂/largely crystalline HfO₂ with an oxide layer of 50% Al and 50% Dy", "family": "dipole layers between amorphous silica and largely crystalline hafnia", "design": {"dopant": "Al", "codopant": "Dy", "share": 50}, "added_cations_1e14_per_cm2": {"Al": 3.63, "Dy": 3.63}, "method": "Learned potentials made this structure. NEP89 quenched the two films, and PET-MAD relaxed them, and then, with every mass set to 25 u, melted the middle of the stack at 5000 K, held it at 3200 K for 4.5 ps, cooled it to 1400 K in 9 ps and then to 100 K, and relaxed it. r²SCAN in our DFT code at 500 eV (PAW, Γ point, dipole correction) then relaxed it for up to 12 steps, towards 0.12 eV/Å. Atoms tagged 0 stayed where the potentials put them, and those tagged 2 moved as one body. The undoped stacks' and crystalline oxides' values were calculated beforehand in our DFT code, with the same PAW files. A threshold shift is the vacuum step of a blank, which is the same stack with a layer of HfO₂, less this stack's. The learned potential is poor for open 4f shells, so it melted Y in place of Dy, and only the DFT relaxation tells the two apart. There Dy is trivalent, with its 4f electrons held in the core, so their levels are left out of the gap.", "check_against_measurements": "This method missed its check: for six elements, differences between mean shifts were 0.32 V off, where 0.25 was allowed and predicting no change gives 0.44. That supports a large change's direction, and not its size. The other quantities are unchecked. Measured with Al alone, in other stacks: +40 mV for each 10¹⁴/cm² (Suarez-Segovia et al., IEEE Electron Device Letters), and +0.12 V for 0.56 nm of its oxide (Zheng et al., IEEE Transactions on Electron Devices, 2022). Measured with Dy alone, in other stacks: about −0.25 V from a 1 nm cap, of which an unknown share reached the interface (Van Elshocht et al., Journal of Vacuum Science and Technology B 27, 209, 2009).", "limits": "There is no silicon channel, gate metal or fixed charge, and the layer was put at the interface by hand. The potentials have no explicit long-range electrostatics. PET-MAD's energies favour large dipoles more than r²SCAN's do, so it probably exaggerates differences between layers. The slab's free faces can set its gap. The melt's height is fixed by an assumed volume for each oxide, which the added thickness mostly repeats.", "note": "This is one small glass. Its step scatters from glass to glass by 0.6 to 1.2 V, depending on the layer, so only the mean of many is a prediction. A state's shares are as our DFT code divides it among the atoms, and another division would give other shares.", "caution": "Some of these results are doubtful; see the notes after them.", "zero_of_the_shifts": "The blank only adds HfO₂ to HfO₂, which should shift nothing, yet its vacuum step lies 0.26 ± 0.05 V from that of the stack with no layer, for an unknown cause. So the zero of these shifts is unsure by about that much, and those from the blank were mostly more negative than the measured ones. This layer's mean shift is negative from the blank and positive from the stack with no layer, so the calculation doesn't show which way it moves a threshold.", "threshold_shift_of_all_cells_V": {"mean": -0.203, "standard_error": 0.077, "cells": 127, "mean_from_the_stack_with_no_layer": 0.067}, "r2SCAN": {"vacuum_step_hafnia_less_silica_eV": -1.421, "slab_gap_eV": 3.933, "highest_filled_state_shares": {"Si": 0.0, "O": 0.95, "Hf": 0.05, "Al": 0.0, "Dy": 0.01}, "lowest_empty_state_shares": {"Si": 0.01, "O": 0.4, "Hf": 0.53, "Al": 0.03, "Dy": 0.04}, "threshold_shift_V": -0.195, "largest_force_left_eV_per_angstrom": 0.107, "dopants": {"Al": {"effective_coordination_number": 4.21, "oxygen_bond_angstrom": 1.775, "share_of_its_oxygens_on_Si": 0.33, "share_of_its_oxygens_on_Hf": 0.67}, "Dy": {"effective_coordination_number": 4.88, "oxygen_bond_angstrom": 2.273, "share_of_its_oxygens_on_Si": 0.26, "share_of_its_oxygens_on_Hf": 0.79}}, "Si_O_Si_bridges": 44, "oxygens_on_one_Si": 9, "O_O_bonds": 0}, "structure_from_the_learned_potentials": {"cell_angstrom": [10.5, 10.5, 29.0], "elements": "Si O Si O O O O O O Si O O O O Si Si O Si O Si O O O O Si O Si Si O O Si O O Si Si Si O O O Si O Si O O O Si Si Si Si O O O O O O O O O O O Si Si O O Si O O Si O O O O Hf O O O O O O O O O O O Hf Hf Hf O Hf O O O O O Hf Hf O O Hf O Hf O O O Hf O O O O Hf Hf O O Hf O O O O Hf Hf O O Hf Hf O O Hf O O Hf O O O Hf Hf O O O Hf O Hf O Hf O Al O O O O O Al Dy O Dy O O O Dy Al Dy Al O O O", "tags": "11101010110010101110000110000110000010011010110111100110111000100001110011112122211211121222111221212222121122212221211121121112211112211221222211111111111111111111", "positions_angstrom": [[6.189, 9.817, 11.03], [9.992, 3.358, 11.659], [6.496, 5.572, 16.411], [9.895, 1.526, 6.288], [6.657, 2.756, 12.061], [2.95, 8.216, 5.565], [7.583, 6.715, 16.556], [3.954, 6.67, 8.99], [8.031, 4.585, 12.407], [9.809, 0.488, 11.725], [7.539, 0.433, 5.519], [5.524, 9.154, 5.49], [3.361, 5.648, 13.857], [8.316, 4.594, 7.931], [8.315, 8.514, 12.711], [4.426, 3.384, 8.813], [4.477, 2.734, 13.031], [7.263, 4.405, 9.106], [1.715, 2.402, 10.744], [0.412, 2.685, 6.83], [1.203, 8.597, 7.477], [1.874, 0.763, 8.455], [1.94, 2.366, 6.414], [7.194, 5.694, 10.072], [7.321, 5.896, 11.664], [10.326, 4.081, 6.266], [7.068, 9.426, 5.961], [8.041, 10.284, 8.56], [0.317, 2.795, 8.459], [5.263, 8.748, 10.254], [0.839, 2.606, 12.14], [9.375, 7.399, 7.511], [2.1, 6.208, 7.06], [9.219, 7.242, 5.893], [4.06, 9.236, 6.22], [2.875, 1.327, 7.265], [0.494, 1.076, 12.663], [3.12, 4.274, 8.485], [8.546, 5.795, 5.568], [8.344, 3.032, 11.543], [6.814, 9.278, 12.478], [1.636, 7.568, 6.287], [7.453, 10.152, 10.06], [5.764, 4.244, 8.46], [7.906, 3.219, 9.99], [5.192, 2.226, 11.672], [8.265, 1.59, 6.396], [4.067, 8.265, 9.25], [1.461, 7.573, 10.51], [4.583, 2.894, 10.354], [8.5, 1.402, 11.917], [0.289, 7.352, 5.36], [3.415, 0.221, 6.221], [8.56, 8.162, 14.234], [2.674, 8.589, 10.034], [9.588, 9.929, 8.224], [5.87, 6.126, 12.297], [5.265, 0.579, 11.539], [4.243, 8.092, 13.939], [7.849, 1.303, 7.975], [10.303, 8.498, 8.274], [2.657, 5.803, 8.534], [1.622, 6.118, 9.751], [7.112, 9.356, 7.593], [8.732, 4.411, 6.387], [4.313, 8.902, 7.771], [8.168, 8.371, 5.359], [0.948, 1.674, 9.476], [10.356, 0.708, 10.202], [0.086, 8.145, 9.835], [4.19, 2.051, 7.911], [7.878, 3.098, 5.894], [2.515, 6.826, 19.551], [4.58, 3.387, 15.8], [5.385, 5.804, 17.591], [9.471, 9.48, 12.144], [0.705, 4.29, 23.64], [4.93, 9.597, 16.686], [4.206, 4.29, 23.64], [0.706, 9.539, 23.641], [9.458, 1.88, 21.631], [2.147, 8.195, 15.864], [4.242, 5.834, 20.011], [7.706, 9.538, 23.64], [2.198, 7.167, 13.978], [6.231, 2.047, 19.614], [5.958, 6.924, 19.357], [4.208, 9.538, 23.64], [3.531, 4.245, 17.459], [5.957, 9.856, 21.821], [5.955, 1.882, 21.631], [9.458, 9.855, 21.82], [10.084, 5.298, 17.444], [6.667, 1.158, 17.697], [2.436, 1.535, 19.488], [2.456, 8.388, 23.211], [4.203, 7.098, 23.578], [0.626, 5.955, 19.975], [9.457, 3.139, 23.213], [2.08, 3.486, 16.158], [4.207, 5.723, 22.11], [7.709, 4.289, 23.641], [7.709, 7.097, 23.581], [4.208, 1.848, 23.587], [9.5, 4.806, 19.309], [2.456, 4.607, 21.822], [6.852, 8.612, 18.735], [9.719, 8.147, 17.039], [9.457, 4.603, 21.818], [5.957, 3.138, 23.214], [9.457, 8.387, 23.212], [7.681, 5.94, 19.862], [0.707, 7.097, 23.584], [4.208, 0.476, 22.115], [2.451, 7.134, 21.627], [3.989, 8.154, 18.92], [0.707, 1.848, 23.586], [6.489, 1.623, 15.273], [3.121, 2.654, 14.542], [0.76, 6.892, 16.854], [2.458, 1.886, 21.632], [3.44, 0.76, 14.731], [9.403, 1.753, 19.295], [2.457, 3.14, 23.215], [0.575, 0.495, 19.961], [9.304, 0.184, 17.871], [3.087, 9.178, 17.414], [5.958, 4.606, 21.822], [5.958, 7.131, 21.629], [8.409, 1.244, 16.213], [7.057, 4.018, 16.417], [7.914, 3.23, 19.512], [1.369, 8.26, 18.531], [7.708, 0.473, 22.113], [0.706, 5.725, 22.111], [7.724, 0.646, 20.04], [8.951, 2.519, 14.763], [7.707, 1.847, 23.583], [0.708, 0.476, 22.114], [0.14, 3.261, 19.61], [7.709, 5.722, 22.111], [9.46, 7.131, 21.629], [5.957, 8.388, 23.21], [2.458, 9.859, 21.823], [5.894, 2.59, 16.723], [2.464, 0.435, 17.847], [7.514, 9.704, 16.094], [9.421, 2.568, 17.316], [1.484, 7.476, 12.128], [8.286, 7.178, 11.831], [6.464, 9.824, 17.544], [10.461, 3.857, 15.723], [2.678, 3.336, 18.904], [5.156, 10.066, 14.52], [5.944, 5.641, 14.872], [2.447, 5.952, 17.699], [1.518, 3.276, 13.439], [6.733, 3.553, 14.116], [8.346, 8.138, 15.941], [9.808, 9.081, 19.088], [4.918, 6.46, 13.688], [5.187, 3.132, 18.262], [0.745, 6.106, 15.022], [4.32, 0.951, 19.97]]}, "structure_after_r2SCAN": {"cell_angstrom": [10.5, 10.5, 29.0], "elements": "Si O Si O O O O O O Si O O O O Si Si O Si O Si O O O O Si O Si Si O O Si O O Si Si Si O O O Si O Si O O O Si Si Si Si O O O O O O O O O O O Si Si O O Si O O Si O O O O Hf O O O O O O O O O O O Hf Hf Hf O Hf O O O O O Hf Hf O O Hf O Hf O O O Hf O O O O Hf Hf O O Hf O O O O Hf Hf O O Hf Hf O O Hf O O Hf O O O Hf Hf O O O Hf O Hf O Hf O Al O O O O O Al Dy O Dy O O O Dy Al Dy Al O O O", "tags": "11101010110010101110000110000110000010011010110111100110111000100001110011112122211211121222111221212222121122212221211121121112211112211221222211111111111111111111", "positions_angstrom": [[6.154, 9.854, 11.011], [9.897, 3.424, 11.577], [6.266, 5.864, 16.336], [9.895, 1.526, 6.288], [6.601, 2.778, 12.098], [2.95, 8.216, 5.565], [7.286, 7.041, 16.664], [3.954, 6.67, 8.99], [7.944, 4.666, 12.336], [9.78, 0.54, 11.734], [7.539, 0.433, 5.519], [5.524, 9.154, 5.49], [3.293, 5.866, 13.81], [8.316, 4.594, 7.931], [8.248, 8.577, 12.712], [4.426, 3.384, 8.813], [4.365, 2.783, 12.977], [7.249, 4.436, 9.091], [1.674, 2.449, 10.72], [0.412, 2.685, 6.83], [1.203, 8.597, 7.477], [1.874, 0.763, 8.455], [1.94, 2.366, 6.414], [7.194, 5.771, 9.996], [7.267, 5.979, 11.586], [10.326, 4.081, 6.266], [7.068, 9.426, 5.961], [8.041, 10.284, 8.56], [0.317, 2.795, 8.459], [5.233, 8.769, 10.254], [0.756, 2.719, 12.071], [9.375, 7.399, 7.511], [2.1, 6.208, 7.06], [9.219, 7.242, 5.893], [4.06, 9.236, 6.22], [2.875, 1.327, 7.265], [0.43, 1.207, 12.669], [3.12, 4.274, 8.485], [8.546, 5.795, 5.568], [8.26, 3.065, 11.547], [6.766, 9.334, 12.457], [1.636, 7.568, 6.287], [7.426, 10.175, 10.052], [5.764, 4.244, 8.46], [7.793, 3.234, 9.999], [5.144, 2.256, 11.672], [8.265, 1.59, 6.396], [4.054, 8.267, 9.24], [1.436, 7.595, 10.468], [4.559, 2.908, 10.346], [8.454, 1.431, 11.877], [0.289, 7.352, 5.36], [3.415, 0.221, 6.221], [8.408, 8.189, 14.239], [2.654, 8.599, 9.999], [9.588, 9.929, 8.224], [5.794, 6.154, 12.213], [5.22, 0.608, 11.544], [4.147, 8.331, 13.781], [7.849, 1.303, 7.975], [10.303, 8.498, 8.274], [2.657, 5.803, 8.534], [1.614, 6.13, 9.74], [7.112, 9.356, 7.593], [8.732, 4.411, 6.387], [4.313, 8.902, 7.771], [8.168, 8.371, 5.359], [0.939, 1.671, 9.469], [10.369, 0.694, 10.218], [0.05, 8.15, 9.829], [4.19, 2.051, 7.911], [7.878, 3.098, 5.894], [2.258, 7.209, 19.361], [4.391, 3.702, 15.606], [5.057, 6.081, 17.417], [9.442, 9.545, 12.218], [0.41, 4.698, 23.451], [4.702, 9.933, 16.541], [3.911, 4.699, 23.452], [0.411, 9.948, 23.452], [9.163, 2.289, 21.442], [1.944, 8.491, 15.705], [3.971, 6.229, 19.838], [7.411, 9.946, 23.451], [2.104, 7.365, 13.91], [5.955, 2.41, 19.437], [5.688, 7.294, 19.16], [3.912, 9.947, 23.452], [3.286, 4.573, 17.284], [5.662, 10.264, 21.632], [5.66, 2.291, 21.442], [9.162, 10.264, 21.631], [9.832, 5.612, 17.245], [6.421, 1.49, 17.538], [2.148, 1.93, 19.306], [2.16, 8.797, 23.022], [3.908, 7.507, 23.389], [0.323, 6.368, 19.775], [9.162, 3.547, 23.024], [1.868, 3.698, 16.03], [3.912, 6.132, 21.922], [7.414, 4.698, 23.452], [7.414, 7.505, 23.392], [3.913, 2.257, 23.399], [9.226, 5.181, 19.127], [2.161, 5.016, 21.633], [6.589, 8.991, 18.599], [9.478, 8.454, 16.943], [9.162, 5.011, 21.629], [5.662, 3.547, 23.025], [9.162, 8.796, 23.023], [7.393, 6.309, 19.695], [0.412, 7.505, 23.396], [3.913, 0.885, 21.926], [2.156, 7.543, 21.438], [3.732, 8.511, 18.698], [0.412, 2.256, 23.398], [6.282, 1.93, 15.132], [2.95, 2.829, 14.463], [0.524, 7.209, 16.693], [2.163, 2.294, 21.444], [3.21, 0.934, 14.699], [9.115, 2.11, 19.099], [2.162, 3.549, 23.026], [0.284, 0.866, 19.771], [8.997, 0.492, 17.711], [2.83, 9.578, 17.213], [5.663, 5.014, 21.634], [5.662, 7.54, 21.44], [8.186, 1.543, 16.01], [6.832, 4.317, 16.323], [7.638, 3.597, 19.297], [1.139, 8.643, 18.341], [7.413, 0.882, 21.924], [0.411, 6.134, 21.922], [7.436, 1.029, 19.863], [8.722, 2.84, 14.581], [7.412, 2.255, 23.394], [0.413, 0.884, 21.925], [-0.142, 3.63, 19.399], [7.414, 6.131, 21.922], [9.165, 7.54, 21.44], [5.662, 8.797, 23.022], [2.163, 10.268, 21.635], [5.664, 2.896, 16.57], [2.194, 0.836, 17.659], [7.249, 9.978, 15.899], [9.196, 2.863, 17.113], [1.406, 7.568, 12.074], [8.222, 7.262, 11.797], [6.231, 10.175, 17.387], [10.269, 4.155, 15.574], [2.439, 3.738, 18.778], [4.986, 10.329, 14.391], [5.872, 6.004, 14.766], [2.171, 6.265, 17.546], [1.417, 3.483, 13.314], [6.508, 3.871, 14.001], [8.074, 8.394, 15.911], [9.587, 9.422, 18.96], [4.822, 6.703, 13.547], [4.9, 3.437, 18.071], [0.61, 6.334, 14.902], [4.02, 1.332, 19.797]]}, "notes_on_the_results": {"known_limit": "Where our DFT code holds a lanthanide's 4f shell in the core, it uses pslibrary's PAW files with an added f projector. That projector was set by agreement with VASP, so a repeat in VASP isn't wholly independent. "}, "run_times": ["melt and quench of 2 cells with the learned potential PET-MAD, 64 runs (164 atoms): 2,225 to 6,183 s each on 4 vCPUs (AMD EPYC, Intel Xeon).", "r²SCAN relaxation in our DFT code, 128 runs (164 atoms): 113 to 864 s each on 16 vCPUs (AMD EPYC, Intel Xeon).", "HSE06 single point in our DFT code, 4 runs (164 atoms): 510 to 821 s each on 16 vCPUs (AMD EPYC, Intel Xeon)."]}